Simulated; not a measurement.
{"material": "amorphous Ti₆₂Ge₂₇Zr₁₁ oxide", "nominal_atomic_percent": {"Ge": 9.0, "O": 66.67, "Ti": 20.67, "Zr": 3.67}, "how_its_cells_were_made": "The learned potential PET-MAD-S 1.6 cooled 6 melts of about 100 atoms (starting temperature 3000 to 3700 K) at 66 to 81 K/ps, with its pressure corrected to DFT's, to 45% of their starting temperature, and then to 300 K in a few ps. VASP, in r²SCAN+rVV10 without spin, then relaxed each glass's atoms and volume at 0 K. Springs kept the hot anions from pairing. So fast a quench leaves more disorder than a real glass has, and the composition may really crystallise or unmix.", "cell": "Number 5 of 6. One cell's values scatter about the glass's.", "atoms_in_the_cell": {"Ge": 9, "O": 68, "Ti": 21, "Zr": 4}, "structure": {"method": "A learned potential's quench, last relaxed in r²SCAN+rVV10 by our DFT code.", "cubic_cell_side_angstrom": 10.498, "positions_angstrom": {"Ge": [[5.21, 6.59, 6.0], [0.72, 6.21, 7.17], [3.27, 8.37, 3.4], [8.24, 3.79, 5.38], [5.01, 9.7, 5.91], [7.48, 7.14, 0.62], [0.93, 4.29, 2.9], [2.95, 1.19, 7.34], [0.68, 7.41, 4.37]], "O": [[5.08, 4.33, 8.36], [9.99, 5.99, 0.3], [3.81, 0.5, 5.8], [9.89, 0.19, 3.17], [0.88, 8.04, 7.43], [4.08, 5.31, 6.13], [1.94, 1.62, 8.85], [5.38, 2.47, 4.93], [2.43, 7.61, 4.76], [2.92, 4.14, 9.44], [2.33, 8.55, 9.75], [8.05, 2.45, 4.31], [4.46, 1.69, 8.21], [9.63, 5.93, 7.99], [9.86, 3.65, 2.56], [2.07, 6.72, 0.78], [7.51, 0.39, 9.35], [1.42, 3.33, 4.35], [3.84, 2.47, 0.56], [7.07, 4.37, 6.51], [2.37, 0.87, 3.05], [7.04, 1.65, 7.06], [5.99, 8.03, 0.92], [9.32, 1.04, 0.33], [4.71, 1.43, 2.82], [9.66, 7.73, 3.33], [2.42, 9.94, 7.71], [0.42, 9.48, 0.62], [1.52, 8.76, 2.78], [8.31, 7.58, 5.57], [5.7, 0.22, 0.89], [1.28, 4.38, 7.23], [8.46, 5.06, 4.18], [6.28, 4.02, 2.98], [1.2, 1.11, 6.35], [7.45, 2.32, 1.76], [0.93, 6.04, 3.0], [3.84, 9.28, 1.82], [5.93, 6.35, 4.41], [4.73, 9.24, 4.09], [6.77, 9.75, 5.72], [9.11, 10.41, 6.36], [4.36, 7.33, 9.05], [8.23, 3.33, 8.74], [8.31, 8.76, 8.33], [2.41, 6.25, 7.86], [4.82, 5.27, 0.84], [9.66, 3.28, 6.23], [6.1, 2.5, 9.81], [1.72, 1.03, 0.73], [8.74, 8.39, 0.59], [7.61, 6.33, 9.55], [4.3, 8.12, 6.41], [8.24, 4.08, 0.45], [4.01, 6.94, 2.64], [10.49, 10.2, 8.72], [3.72, 0.01, 10.04], [0.23, 3.58, 9.76], [3.7, 4.15, 3.45], [1.8, 3.71, 1.53], [6.38, 6.83, 7.23], [7.01, 0.24, 3.32], [0.2, 9.04, 5.15], [0.28, 6.12, 5.5], [7.68, 6.06, 2.01], [2.98, 2.86, 6.45], [5.59, 9.95, 7.84], [7.27, 8.42, 3.19]], "Ti": [[9.39, 4.78, 9.61], [4.9, 5.24, 2.84], [6.43, 2.05, 3.52], [1.79, 2.91, 10.38], [7.5, 10.42, 7.38], [0.87, 2.96, 6.09], [3.27, 4.49, 7.53], [5.91, 9.55, 2.35], [5.36, 0.58, 9.36], [6.63, 3.19, 7.89], [4.65, 3.86, 10.16], [7.91, 2.22, 0.01], [3.7, 0.8, 1.38], [1.7, 10.32, 9.68], [7.84, 6.84, 4.02], [3.0, 8.03, 8.11], [8.12, 4.1, 2.31], [8.02, 7.08, 7.83], [0.88, 0.01, 2.28], [0.43, 9.8, 6.81], [9.14, 9.93, 10.0]], "Zr": [[8.63, 9.6, 4.39], [3.85, 7.45, 0.49], [0.33, 7.41, 1.34], [3.51, 2.25, 4.31]]}}, "density": {"method": "The volume that VASP's r²SCAN+rVV10 gave after the learned potential's quench.", "known_error": "It was 4% from the measured density (root mean square) in 45 oxide glasses and dense films.", "g_per_cm3": 4.47}, "thermal_conductivity": {"method": "Calculated by the harmonic theory of Allen and Feldman, in r²SCAN+rVV10 without spin, by our plane-wave PAW DFT code. That relaxed the cell's atoms again at its volume, to 0.003 eV/Å, and found its force constants by perturbation theory, at 500 eV and Γ. They were interpolated to 4×4×4 wavevectors, with the long-ranged forces of the Born charges. A mode's diffusivity sums its couplings to the others by the heat flux, and we gave that sum's delta function a Gaussian's standard deviation of 1.2 meV, which is four spacings of the lower half of the modes. The modes have Bose–Einstein statistics, and the structure is frozen at every temperature. Anharmonicity, the long free paths of sound waves, any electrons' heat and a film's interfaces are left out.", "known_error": "It usually reads low, and it failed its check on films. For about 55 bulk oxide glasses at room temperature, it gave a median 0.8 of the measured value, and 0.65 to 1.1 for eight in ten. About a quarter of those were measured as diffusivities, which we multiplied by our own heat capacities. For 19 oxide and nitride films the median was 0.8 too, but that range was 0.5 to 1.6, and it predicted the changes between one laboratory's films no better than assuming none. In–Zn and In–Ga–Zn oxides read 0.45 to 0.75, and no oxide of Hf or Zr could be checked. Other temperatures are nearly unchecked, and the cold values can be much lower still, as Si₃N₄'s was at 100 K.", "at_300_k_w_per_m_k": 1.11, "along_x_y_and_z_at_300_k_w_per_m_k": [1.17, 1.06, 1.11], "by_temperature_w_per_m_k": {"100 K": 0.505, "150 K": 0.739, "200 K": 0.907, "250 K": 1.03, "300 K": 1.11, "400 K": 1.22, "500 K": 1.29, "600 K": 1.32}}, "dielectric_response": {"method": "Perturbation theory in r²SCAN+rVV10 by our DFT code, on a shifted 2×2×2 mesh, with the ions' part from the harmonic modes at Γ. One soft mode can dominate that part in a cell.", "known_error": "These weren't themselves checked against measurements. In 356 oxide cells both constants were a median 2% above those of a method in VASP, whose static constant erred by about 25% against measured oxides. That one was 1.6 to 1.8 times too high for five of nine films with much La or Zr, and only 0.4 to 0.6 of the four highest measured constants, those of Nb₂O₅, SrTa₂O₆, LaLuO₃ and a bismuth borate.", "electronic_dielectric_constant": 4.96, "static_dielectric_constant": 28.1, "mean_born_charges_e": {"Ge": 4.21, "O": -2.42, "Ti": 5.0, "Zr": 5.4}}, "run_times": ["r²SCAN+rVV10 relaxation, perturbation theory with a field and Allen–Feldman sums in our DFT code (102 atoms): 629 s on 16 vCPUs (AMD EPYC)."]}